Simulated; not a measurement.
{"formula": "Zr2Ru3Sb2", "space_group": "R3m", "property": "Seebeck coefficient against doping and temperature", "of": {"carriers": "holes"}, "method": {"name": "Boltzmann equation at a constant relaxation time, on HSE06's bands with spin–orbit coupling, as our own script fitted them to its levels and r²SCAN's", "program": "The DFT code and BoltzTraP2 26.3.1", "known_error": "In our tests on 16 doped crystals with gaps under 1 eV in r²SCAN, it missed 66 measured coefficients by 20 μV/K in the median, and nine in ten by under 70."}, "notes": ["BoltzTraP2 interpolated the bands from 174 k-points that symmetry leaves distinct, and misses further points near the edges by about 3 meV.", "In an intermetallic compound of a transition metal, HSE06 can make the gap far too wide.", "Each mass is that of one parabolic band with as many holes and the same conductivity or Seebeck coefficient. Those are of the holes alone, and count the undoped crystal's own among them.", "The values without an axis are for grains of all orientations side by side.", "While one sign of carrier conducts, the coefficient depends on how the relaxation time changes with energy, and not on its length. The second set of values has scattering in proportion to the density of states, which in doped crystals missed measurements by more, nearly always falling short, and sometimes had the wrong sign.", "Doping only moves the Fermi level in the static crystal's bands, which is crude at 10²¹ per cm³. Phonon drag and polarons are left out, and whether the crystal can be so doped or so heated isn't calculated."], "caution": "Some of these results are doubtful; see the notes after them.", "values": {"net_doping_per_cm3": [1e+18, 1e+19, 1e+20, 1e+21], "seebeck_coefficient_microvolt_per_K": {"300 K": [445, 254, 109, 32], "600 K": [561, 365, 188, 62], "900 K": [593, 429, 241, 91]}, "seebeck_coefficient_with_scattering_by_density_of_states_microvolt_per_K": {"300 K": [369, 184, 58, 9], "600 K": [479, 285, 120, 22], "900 K": [533, 348, 167, 37]}, "seebeck_coefficient_by_axis_microvolt_per_K": {"a": {"300 K": [444, 254, 111, 33], "600 K": [563, 367, 190, 64], "900 K": [600, 432, 244, 92]}, "c": {"300 K": [447, 256, 106, 28], "600 K": [556, 360, 182, 58], "900 K": [576, 422, 234, 86]}}, "conductivity_over_relaxation_time_1e18_per_ohm_m_s": {"300 K": [0.062, 0.62, 5.8, 51], "600 K": [0.059, 0.59, 5.7, 49], "900 K": [0.064, 0.56, 5.5, 47]}, "conductivity_over_relaxation_time_by_axis_1e18_per_ohm_m_s": {"a": {"300 K": [0.066, 0.65, 6.1, 56], "600 K": [0.062, 0.62, 6.1, 54], "900 K": [0.069, 0.6, 5.9, 52]}, "c": {"300 K": [0.056, 0.56, 5.2, 40], "600 K": [0.052, 0.52, 5.0, 39], "900 K": [0.056, 0.48, 4.7, 37]}}, "undoped_seebeck_coefficient_microvolt_per_K": {"900 K": 534}, "undoped_seebeck_coefficient_with_scattering_by_density_of_states_microvolt_per_K": {"900 K": 620}, "undoped_seebeck_coefficient_by_axis_microvolt_per_K": {"a": {"900 K": 563}, "c": {"900 K": 464}}, "undoped_conductivity_over_relaxation_time_1e18_per_ohm_m_s": {"900 K": 0.025}, "undoped_conductivity_over_relaxation_time_by_axis_1e18_per_ohm_m_s": {"a": {"900 K": 0.026}, "c": {"900 K": 0.022}}, "undoped_carriers_of_each_sign_per_cm3": {"900 K": 3.9e+17}, "fermi_level_below_the_valence_band_top_eV": {"300 K": [-0.06, 0.0, 0.11, 0.37], "600 K": [-0.19, -0.07, 0.08, 0.36], "900 K": [-0.34, -0.17, 0.03, 0.34]}, "conductivity_mass_in_electron_masses": {"300 K": [0.45, 0.46, 0.49, 0.56], "600 K": [0.48, 0.48, 0.49, 0.57], "900 K": [0.5, 0.51, 0.51, 0.6]}, "seebeck_mass_in_electron_masses": {"300 K": [0.68, 0.7, 0.86, 1.1], "600 K": [0.84, 0.85, 0.93, 1.1], "900 K": [0.94, 0.94, 0.97, 1.1]}, "highest_power_factor_over_relaxation_time_1e10_W_per_m_K2_s": {"300 K": 7.6, "600 K": 24, "900 K": 43}, "doping_at_that_power_factor_per_cm3": {"300 K": 2e+20, "600 K": 3e+20, "900 K": 5e+20}, "seebeck_coefficient_at_that_power_factor_microvolt_per_K": {"300 K": 76, "600 K": 117, "900 K": 134}, "with_a_coefficient_of_at_least_100_microvolt_per_K": {"highest_power_factor_over_relaxation_time_1e10_W_per_m_K2_s": {"300 K": 7.1}, "doping_at_that_power_factor_per_cm3": {"300 K": 1e+20}, "seebeck_coefficient_at_that_power_factor_microvolt_per_K": {"300 K": 101}}, "gap_of_these_bands_eV": 1.15}, "structure": {"cell": {"a": 4.504, "c": 21.958}, "sites": [["Zr", "3a", 0, 0, 0], ["Zr", "3a", 0, 0, 0.4922], ["Ru", "3a", 0, 0, 0.1245], ["Ru", "3a", 0, 0, 0.6185], ["Ru", "3a", 0, 0, 0.8729], ["Sb", "3a", 0, 0, 0.2511], ["Sb", "3a", 0, 0, 0.7433]], "relaxed_in": "r²SCAN", "starting_structure": "a calculated one from the Open Quantum Materials Database"}, "ground_state": {"method": "r²SCAN", "program": "dft", "energy_above_hull_meV_per_atom": 0, "magnetic_order": "none"}, "notes_on_the_results": {"notes": ["The bands are r²SCAN's, corrected by a fit to HSE06's own levels at 42 k-points. Near the edges the fit misses a point that is left out of it by about 7 meV, on average.", "The bands have a gap of 1.15 eV, against a gap of 0.73 eV in r²SCAN with spin–orbit coupling.", "Within 0.3 eV of their top, the valence bands have maxima at Γ (one valley, shared by 2 bands) and at Γ (one valley, 0.12 eV lower).", "The undoped crystal's own electrons and holes change the coefficient by 10 μV/K or more up to 10¹⁸ per cm³ at 900 K, and the second set's often at heavier doping and lower temperature too. Those values hang on the gap, and on giving electrons and holes the same relaxation time.", "The undoped values hang on the gap, and the coefficient above all on the assumption that electrons and holes have the same relaxation time. At 300 and 600 K the gap is too wide for the sums to give them.", "The highest power factor is sought among the dopings of 10¹⁷ to 10²¹ per cm³ that give the coefficient the carriers' own sign, and leave the Fermi level within 0.5 eV of the gap. At 300 K its coefficient is under 100 μV/K in size, so the carriers' own conduction of heat would leave a poor thermoelectric.", "The remaining notes are on the crystal's structure and ground state.", "Without spin–orbit coupling, a narrow gap in r²SCAN of a compound of Sb, Te, Hg or Tl can be too wide as well as too narrow."]}, "run_times": {"this_property": ["r²SCAN+SOC single point with band energies, 5 runs (7 atoms, 196 k-points): from 13 s (bands at 34 k-points) to 20 s (bands at 72 k-points) on 16 vCPUs (AMD EPYC), summing to 79 s.", "r²SCAN+SOC single point with band energies (7 atoms, 196 k-points, bands at 8 k-points): 23 s on 4 vCPUs (AMD EPYC).", "Gaussian-process model of a hybrid's correction to the bands, 3 runs: 2 s each on 4 vCPUs (AMD EPYC), summing to 6 s.", "HSE06+SOC single point with band energies, 2 runs (7 atoms, 32 k-points, light settings): 2.0 min (bands at 15 k-points) and 4.3 min (bands at 19 k-points) on 16 vCPUs.", "BoltzTraP2, band interpolation and Boltzmann transport (7 atoms, 16 bands, 174 irreducible k-points): 8 s on 4 vCPUs (AMD EPYC).", "BoltzTraP2, band interpolation and search for valleys (7 atoms, 16 bands, 174 irreducible k-points): 5 s on 4 vCPUs (AMD EPYC).", "Together these used 2.1 vCPU-hours."]}}